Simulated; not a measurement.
{"formula": "GaPSe2S2", "space_group": "C2", "property": "electric field gradients and quadrupole couplings", "method": {"name": "r²SCAN+rVV10", "program": "dft", "known_error": "In our tests on 74 crystals, 83 quadrupole couplings of various elements lay typically 10% from the measured ones, and within 25% four times in five, though small ones can be far off."}, "notes": ["The gradients are for atoms at rest. Vzz is the tensor's principal value of largest size. A coupling is the size of eQVzz/h, for the isotope's tabulated quadrupole moment Q (Stone, IAEA, INDC(NDS)-0833, 2021).", "The remaining notes are on the crystal's structure and ground state.", "The gap in r²SCAN+rVV10 is typically 20 to 30% too narrow, by our tests."], "caution": "Some of these results are doubtful; see the notes after them.", "values": {"sites": {"Ga": {"Vzz_1e21_V_per_m2": 2.44, "asymmetry": 0.77, "Vzz_axis": "along b", "isotope": "69Ga", "quadrupole_coupling_size_MHz": 10.1, "highest_NQR_line_MHz": 5.54}, "P": {"Vzz_1e21_V_per_m2": -0.33, "asymmetry": 0.04}, "Se": {"Vzz_1e21_V_per_m2": 41.3, "asymmetry": 0.97}, "S": {"Vzz_1e21_V_per_m2": 17.6, "asymmetry": 0.82, "isotope": "33S", "quadrupole_coupling_size_MHz": 29.6, "highest_NQR_line_MHz": 16.4}}}, "structure": {"cell": {"a": 7.932, "b": 9.078, "c": 5.547, "beta": 133.96}, "sites": [["Ga", "2a", 0, 0, 0], ["P", "2b", 0, 0.2433, 0.5], ["Se", "4c", 0.2234, 0.3724, 0.474], ["S", "4c", 0.2223, 0.1263, 0.9402]], "relaxed_in": "r²SCAN+rVV10", "starting_structure": "a calculated one from the Open Quantum Materials Database"}, "ground_state": {"method": "r²SCAN+rVV10", "program": "dft", "energy_above_hull_meV_per_atom": 2, "magnetic_order": "none"}, "notes_on_the_results": {"notes": ["By Löwdin's projections, Ga's p orbital along the axis of Vzz holds 0.56 electrons, and the two across it 0.58 each on average. These counts move charge from anions to cations, so they compare only between sites with like neighbours, and to about 0.03 electron. In our tests an imbalance of under 0.2 electron followed the gradient poorly.", "Where the asymmetry is near 1, Vzz's sign and axis say little."]}, "run_times": {"this_property": ["r²SCAN+rVV10 single point with electric field gradients (6 atoms, 256 k-points): 20 s on 4 vCPUs (AMD EPYC).", "r²SCAN+rVV10 single point (6 atoms, 256 k-points): 27 s on 4 vCPUs (AMD EPYC).", "Together these used 3.1 vCPU-minutes."]}}